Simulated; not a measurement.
{"reaction": "MgI2 → MgI + I", "what": "Loss of I from magnesium diiodide as a radical, in the gas", "about": "Each species is calculated as one uncharged molecule in vacuum, in its lowest form found, whatever its form in a real solid, liquid or vapour. Molecules are chosen to fill series, and some have never been made.", "series": ["Loss of I from MI2 as a radical, in the gas", "Loss of X from MgX2 as a radical, in the gas", "Loss of I from MgIZ as a radical, in the gas"], "method": {"program": "The DFT code, in Gaussian basis sets, with all electrons and scalar relativity (X2C).", "structures": "Shapes, conformers and spins were searched with the learned potential OrbMol-v2. The lowest few of each spin were then relaxed in PBE0-D3(BJ), which also gave the harmonic vibrations. That used x2c-TZVPPall on C and H, and the energies' basis on other atoms.", "energies": "Single points on those structures, each with a search for lower electronic states, in x2c-TZVPPall (quadruple zeta from K on) with added diffuse functions, and with no counterpoise correction. Open shells are unrestricted, and so is a singlet where that lowers it. Each species has the spin that is lowest in ωB97M-V, which is the main method. ωB97M(2) is a double hybrid.", "CCSD(T)": "On restricted Hartree–Fock orbitals, in x2c-TZVPPall, plus MP2's change on going to x2c-QZVPPall with added diffuse functions. Hf to Hg instead have cc-pwCVTZ-PP and cc-pwCVQZ-PP, with core potentials. The valence is correlated, with any shells just under it, and the rest is frozen. It isn't extrapolated to a complete basis.", "thermal_terms": "An ideal gas at 1 bar, of rigid rotors with PBE0-D3(BJ)'s unscaled harmonic vibrations. The entropy of modes under about 100 cm⁻¹ is damped by Grimme's formula. Only one conformer counts, so entropies and free energies of floppy molecules are rough. All the methods share these terms, and the spin–orbit shift.", "charges_and_bond_orders": "Intrinsic charges and spin populations come from the DFT code's own form of intrinsic atomic orbitals, and bond orders are Wiberg–Mayer indices in similar orbitals.", "spin_orbit_coupling": "Its shift is that of self-consistent two-component PBE0, in a triple-zeta basis with spin–orbit core potentials on heavy atoms. A light degenerate radical has its first-order lowering instead, and a free F, Cl or Br atom has its hydride's shift plus that lowering (an atom's from the DFT code's built-in PBE atom)."}, "check_against_measurements": "This reaction counts as unchecked, as the check had too few cases like it. On 36 measured main-group bond enthalpies (nearly all to H, halogens or alkyls, and none of them to Ga or In), ωB97M-V is off by a mean of 10 kJ/mol (3.1%), and passes the marks that were set beforehand.", "check_of_the_search": "Of 139 random reactions that were searched again, with 2.5 times the effort and other random starts, 0 of 263 species and 2 of 32 saddles came out over 4 kJ/mol lower. The largest fall in a barrier was 41 kJ/mol (13%). The reaction enthalpies moved by a mean of 0.1 kJ/mol (0.04%). That leaves out 1 whose repeat hadn't ended.", "products_less_reactants": {"enthalpy_at_298_K_kJ_per_mol": {"ωB97M-V": 321.0, "PBE0-D3(BJ)": 316.7, "r²SCAN-D4": 318.9, "ωB97M(2)": 318.2, "CCSD(T)": 324.4}, "agreement": "The 5 values agree on its sign. They span 8 kJ/mol, or 2% of ωB97M-V's.", "its_parts_kJ_per_mol": {"ωB97M-V electronic energy": 355.0, "spin–orbit shift": -32.1, "PBE0-D3(BJ) zero-point energy": -2.7, "heating to 298 K": 0.8}, "PBE0-D3(BJ)_entropy_at_298_K_J_per_mol_K": 128, "ωB97M-V_Gibbs_energy_at_1_bar_kJ_per_mol": {"298 K": 283, "500 K": 256, "700 K": 228}, "D3(BJ)_dispersion's_part_of_PBE0's_value_kJ_per_mol": 3.5}, "the_broken_bond_in_PBE0-D3(BJ)": {"ligand": "I", "distances_Å": {"Mg–I": 2.528}, "bond_order": 0.49, "relaxed_force_constant_N_per_m": 143, "ligand's_intrinsic_charge_e": -0.71, "ligand's_Bader_charge_e": -0.8, "electronic_energy_to_part_the_unrelaxed_fragments_kJ_per_mol": 351, "their_relaxation_afterwards_kJ_per_mol": {"the rest": -1, "the ligand": 0}}, "ceilings_on_the_rate": {"method": "A rough ceiling, as no path was searched: the equilibrium constant, times the rate at which the two products would rejoin if every collision of hard spheres 5 Å across did so, and at most kT/h. A barrier to rejoining, a change of spin or the need to line up makes the real rate lower, perhaps by powers of ten. It's the forward rate alone, in the high-pressure limit, so a small molecule at a reactor's pressure can be far slower, and a surface far faster. The rates aren't checked against measurements, and an error of 10 kJ/mol changes one 8-fold at 300 °C. The methods share their entropies, whose error can be tenfold too, and isn't in the spread.", "200 °C": {"log10_of_the_rate_per_s": {"ωB97M-V": -19.0, "PBE0-D3(BJ)": -18.5, "r²SCAN-D4": -18.7, "ωB97M(2)": -18.7, "CCSD(T)": -19.3}, "spread_across_methods_in_powers_of_ten": 0.9, "in_ωB97M-V": {"set_by": "the products' parting", "ΔH_kJ_per_mol": 320, "log10_of_the_prefactor_of_exp(−ΔH/RT)_per_s": 16.4}}, "300 °C": {"log10_of_the_rate_per_s": {"ωB97M-V": -12.8, "PBE0-D3(BJ)": -12.4, "r²SCAN-D4": -12.6, "ωB97M(2)": -12.5, "CCSD(T)": -13.1}, "spread_across_methods_in_powers_of_ten": 0.7, "in_ωB97M-V": {"set_by": "the products' parting", "ΔH_kJ_per_mol": 320, "log10_of_the_prefactor_of_exp(−ΔH/RT)_per_s": 16.4}}, "400 °C": {"log10_of_the_rate_per_s": {"ωB97M-V": -8.4, "PBE0-D3(BJ)": -8.1, "r²SCAN-D4": -8.3, "ωB97M(2)": -8.2, "CCSD(T)": -8.7}, "spread_across_methods_in_powers_of_ten": 0.6, "in_ωB97M-V": {"set_by": "the products' parting", "ΔH_kJ_per_mol": 320, "log10_of_the_prefactor_of_exp(−ΔH/RT)_per_s": 16.4}}}, "species": [{"species": "MgI2", "name": "magnesium diiodide", "formula": "I2Mg", "spin": "singlet", "starts_relaxed": {"by the learned potential": 8, "by DFT, until clearly higher": 3}, "in_PBE0-D3(BJ)": {"bonds_to_the_centre": [{"ligand": "I", "count": 2, "distances_Å": {"Mg–I": 2.528}, "bond_order": 0.49, "relaxed_force_constant_N_per_m": 143, "ligand's_intrinsic_charge_e": -0.71}], "angles_degrees": {"I–Mg–I": [180]}, "centre's_charge_e": {"intrinsic": 1.43, "Bader": 1.6}, "dipole_moment_D": 0.0, "highest_filled_level_eV": -7.78, "orbital_gap_eV": 5.86, "zero_point_energy_kJ_per_mol": 4.6, "entropy_at_298_K_J_per_mol_K": 306, "strongest_harmonic_infrared_bands_[cm⁻¹,km/mol]": [[462, 135]], "atoms_Å": "Mg 0.000 0.000 0.000; I 2.365 -0.214 0.868; I -2.365 0.214 -0.868"}}, {"species": "MgI", "name": "magnesium monoiodide", "formula": "IMg", "spin": "doublet", "⟨S²⟩_in_ωB97M-V": 0.752, "starts_relaxed": {"by the learned potential": 8, "by DFT, until clearly higher": 1}, "in_PBE0-D3(BJ)": {"bonds_to_the_centre": [{"ligand": "I", "count": 1, "distances_Å": {"Mg–I": 2.589}, "bond_order": 0.46, "relaxed_force_constant_N_per_m": 114, "ligand's_intrinsic_charge_e": -0.81}], "centre's_charge_e": {"intrinsic": 0.81, "Bader": 0.82}, "centre's_intrinsic_spin_population": 0.81, "dipole_moment_D": 3.28, "highest_filled_level_eV": -5.68, "orbital_gap_eV": 2.75, "zero_point_energy_kJ_per_mol": 1.8, "entropy_at_298_K_J_per_mol_K": 253, "strongest_harmonic_infrared_bands_[cm⁻¹,km/mol]": [[308, 48]], "atoms_Å": "Mg 0.000 0.000 0.000; I 0.065 0.919 2.420"}}, {"species": "I", "name": "iodine atom", "formula": "I", "smiles": "[I]", "spin": "doublet", "⟨S²⟩_in_ωB97M-V": 0.753}], "run_times": ["search over shapes, conformers and spins, with the learned potential OrbMol-v2, 2 runs (2 to 3 atoms): 9 s each on 4 vCPUs (AMD EPYC).", "PBE0-D3(BJ) relaxations and vibrations, in the DFT code, 3 runs (1 to 3 atoms): 6 to 166 s each on 4 vCPUs (AMD EPYC).", "single points in four functionals, with PBE0's charges and bond orders, in the DFT code, 3 runs (1 to 3 atoms): 7 to 46 s each on 4 vCPUs (AMD EPYC).", "PBE0 single points without and with spin–orbit coupling, in the DFT code, 3 runs (1 to 3 atoms): 4 to 13 s each on 4 vCPUs (AMD EPYC).", "CCSD(T) in a triple-zeta basis, and MP2 in a quadruple-zeta one, in the DFT code (3 atoms): 9 s on 8 vCPUs (AMD EPYC).", "CCSD(T) in a triple-zeta basis, and MP2 in a quadruple-zeta one, in the DFT code, 2 runs (1 to 2 atoms): 5 to 13 s each on 4 vCPUs (AMD EPYC).", "PBE0-D3(BJ) single points of the two unrelaxed fragments, in the DFT code (2 atoms): 5 s on 4 vCPUs (AMD EPYC)."]}